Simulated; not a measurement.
{"formula": "LiAlAs2O7", "space_group": "C2", "property": "orbital make-up of the electronic states", "method": {"name": "r²SCAN, with Löwdin's projections of the states", "program": "our DFT code", "known_error": "In our tests on 61 crystals, our DFT code and VASP agreed within 0.05 eV on a centre and 1 point on a share nine times in ten, but another choice of orbitals often changes a share by 10 to 60% of itself, and typically moves a centre by 0.1 eV, or by 0.3 for an early metal's d and 0.7 for a metal's p."}, "notes": ["Our DFT code projects the states on free atoms' orbitals, made orthogonal by Löwdin's method, and our own script averages over energy, so counts and shares are approximate.", "A shell's centre is the mean energy of the middle 80% of its filled states, over all its element's atoms, and its marks are the means around their 10% and 90% points. Its count includes its share of the bonds, so a formally empty shell has one too.", "What a shell has below the lowest energy that is counted, as in the 2s bands of N, O and F, is left out, so its count can be short.", "Energies are from the valence-band top, and states are counted down to −12 eV, or −17 for As 4s. A shell may have gaps between its marks, so its centre is a mean and needn't be a level. Weight in a distant band can pull a mark far out, and the centre too.", "The shares of the highest filled and the lowest empty state are means over any states that are degenerate with them. Those within 0.3 eV can differ, since a flatter band nearby can outweigh that state.", "The remaining notes are on the crystal's structure and ground state.", "The gap in r²SCAN is typically 20 to 30% too narrow, by our tests."], "caution": "Some of these results are doubtful; see the notes after them.", "values": {"filled_shells": {"Al 3p": {"electrons_per_atom": 0.7, "centre_eV": -4.55, "lower_mark_eV": -7.9, "upper_mark_eV": -2.1}, "As 4s": {"electrons_per_atom": 0.5, "centre_eV": -8.93, "lower_mark_eV": -10.0, "upper_mark_eV": -6.3}, "As 4p": {"electrons_per_atom": 1.2, "centre_eV": -4.97, "lower_mark_eV": -7.1, "upper_mark_eV": -2.6}, "O 2p": {"electrons_per_atom": 5.0, "centre_eV": -2.47, "lower_mark_eV": -6.4, "upper_mark_eV": -0.5}}, "shares_within_0.3_eV_of_the_valence_band_top_percent": {"O 2p": 98, "As 4p": 1, "the rest": 1}, "shares_within_0.3_eV_of_the_conduction_band_bottom_percent": {"As 4s": 29, "O 2p": 23, "Al 3p": 1, "As 4p": 1, "the rest": 46}, "shares_of_the_highest_filled_state_percent": {"O 2p": 99, "the rest": 1}, "shares_of_the_lowest_empty_state_percent": {"As 4s": 29, "O 2p": 21, "the rest": 51}}, "structure": {"cell": {"a": 6.595, "b": 8.008, "c": 4.642, "beta": 104.28}, "sites": [["Li", "2a", 0, 0, 0], ["Al", "2a", 0, 0.3749, 0], ["As", "4c", 0.2142, 0.7175, 0.406], ["O", "2b", 0, 0.8115, 0.5], ["O", "4c", 0.1056, 0.1972, 0.2706], ["O", "4c", 0.1487, 0.5302, 0.2641], ["O", "4c", 0.2459, 0.3583, 0.8418]], "relaxed_in": "r²SCAN", "starting_structure": "a calculated one from the Materials Project"}, "ground_state": {"method": "r²SCAN", "program": "our DFT code", "energy_above_hull_meV_per_atom": 0, "magnetic_order": "none"}, "notes_on_the_results": {"notes": ["The rest of the states lies in shells that aren't named, such as most elements' outer s, or in no orbital, as between the atoms. At the conduction-band bottom it is so large that the named shells are a poor description. Most metals' empty p shells aren't projected on, so their neighbours' counts and shares take in part of that weight."]}, "run_times": {"this_property": ["Our DFT code, r²SCAN single point with density of states (11 atoms, 150 k-points, 1,573-point k-mesh for the density of states): 23 s on 16 vCPUs (AMD EPYC)."]}}